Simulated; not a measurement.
{"formula": "Rb3NpPu2S6", "space_group": "C2/m", "property": "orbital make-up of the electronic states", "method": {"name": "r²SCAN+rVV10, with Löwdin's projections of the states", "program": "our DFT code", "known_error": "In our tests on 61 crystals, our DFT code and VASP agreed within 0.05 eV on a centre and 1 point on a share nine times in ten, but another choice of orbitals often changes a share by 10 to 60% of itself, and typically moves a centre by 0.1 eV, or by 0.3 for an early metal's d and 0.7 for a metal's p."}, "notes": ["Our DFT code projects the states on free atoms' orbitals, made orthogonal by Löwdin's method, and our own script averages over energy, so counts and shares are approximate.", "A shell's centre is the mean energy of the middle 80% of its filled states, over all its element's atoms, and its marks are the means around their 10% and 90% points. Its count includes its share of the bonds, so a formally empty shell has one too.", "Energies are from the valence-band top, and states are counted down to −12 eV, or −17 for Rb 4p, Np 6d, Pu 6d and S 3p. A shell may have gaps between its marks, so its centre is a mean and needn't be a level. Weight in a distant band can pull a mark far out, and the centre too.", "In reality the 5f states of Np and Pu are much changed by spin–orbit coupling and by correlation, which are left out, so their figures are only a rough guide.", "The shares of the highest filled and the lowest empty state are means over any states that are degenerate with them. Those within 0.3 eV can differ, since a flatter band nearby can outweigh that state.", "The rest of the states lies in shells that aren't named, such as most elements' outer s, or in no orbital, as between the atoms. Most metals' empty p shells aren't projected on, so their neighbours' counts and shares take in part of that weight.", "The d shells of Np and Pu are wide enough to take in part of the neighbours' states, so their weight in the filled states can be too high.", "These states are calculated without spin–orbit coupling, which would split Rb 4p.", "The remaining notes are on the crystal's structure and ground state.", "A partly filled 5f shell has several states in r²SCAN, and a calculation can end in one that is up to 0.1 eV per atom above the lowest, with another gap and another ranking of the magnetic orders.", "The ground state's moments on neptunium and plutonium are the spins alone, without the orbital moments that spin–orbit coupling brings. The real moments on neptunium and plutonium, and their order, may be quite different, or they may vanish.", "r²SCAN puts the filled 5f levels of neptunium and plutonium too high and the empty ones too low, so the real gap may be much wider than r²SCAN's.", "r²SCAN+rVV10 can choose the wrong magnetic order, or give one to a crystal that really has none."], "caution": "The crystal's structure or ground state is in some doubt; see the notes after the results.", "structure": {"cell": {"a": 7.235, "b": 12.456, "c": 7.953, "beta": 107.68}, "sites": [["Rb", "2a", 0, 0, 0], ["Rb", "4g", 0, 0.3337, 0], ["Np", "2d", 0, 0.5, 0.5], ["Pu", "4h", 0, 0.1667, 0.5], ["S", "4i", 0.2313, 0, 0.695], ["S", "8j", 0.2317, 0.3334, 0.6963]], "relaxed_in": "r²SCAN+rVV10", "starting_structure": "a calculated one from the Alexandria database"}, "values": {"filled_shells": {"Rb 4p": {"electrons_per_atom": 6.0, "centre_eV": -11.71, "lower_mark_eV": -12.3, "upper_mark_eV": -11.5}, "Np 6d": {"electrons_per_atom": 1.9, "centre_eV": null, "lower_mark_eV": null, "upper_mark_eV": -2.5}, "Np 5f": {"electrons_per_atom": 4.2, "centre_eV": -0.51, "lower_mark_eV": -2.1, "upper_mark_eV": -0.2}, "Pu 6d": {"electrons_per_atom": 2.0, "centre_eV": null, "lower_mark_eV": null, "upper_mark_eV": -2.4}, "Pu 5f": {"electrons_per_atom": 5.3, "centre_eV": -0.82, "lower_mark_eV": -2.2, "upper_mark_eV": -0.2}, "S 3p": {"electrons_per_atom": 4.7, "centre_eV": -3.0, "lower_mark_eV": -4.0, "upper_mark_eV": -2.2}}, "shares_within_0.3_eV_of_the_valence_band_top_percent": {"Pu 5f": 51, "Np 5f": 39, "S 3p": 8, "Pu 6d": 2, "the rest": 1}, "shares_within_0.3_eV_of_the_conduction_band_bottom_percent": {"Pu 5f": 87, "S 3p": 4, "Pu 6d": 3, "Np 6d": 2, "Np 5f": 2, "the rest": 2}, "shares_of_the_highest_filled_state_percent": {"Np 5f": 38, "Pu 5f": 35, "S 3p": 25, "the rest": 2}, "shares_of_the_lowest_empty_state_percent": {"Pu 5f": 95, "Np 6d": 3, "Pu 6d": 1, "the rest": 1}, "other_spins_edge_below_the_valence_band_top_eV": 2.01, "other_spins_edge_above_the_conduction_band_bottom_eV": 0.85, "top_and_bottom_have_opposite_spins": false}, "ground_state": {"method": "r²SCAN+rVV10", "program": "our DFT code", "energy_above_hull_meV_per_atom": 0, "magnetic_order": "ferromagnetic", "kind_of_order_is_decided_in_this_method": false}, "notes_on_the_results": {"notes": ["Part of Np 6d lies far down, among the s bands, which pull its lower mark down to −12.8 eV, and can pull its centre too, which comes out at −4.65 eV, so neither is given as a value.", "Part of Pu 6d lies far down, among the s bands, which pull its lower mark down to −12.9 eV, and can pull its centre too, which comes out at −5.07 eV, so neither is given as a value.", "The highest energy at which Rb 4p holds most of the states is −11.16 eV, and the next band begins 6.40 eV above that.", "The remaining notes are on the crystal's structure and ground state.", "The magnetic order is undecided, since an order that lay near or below parallel spins in rougher runs has no final run on this structure."]}, "run_times": {"this_property": ["Our DFT code, r²SCAN+rVV10 single point with density of states (24 atoms, 48 k-points, 320-point k-mesh for the density of states, spin-polarised): 45 min on 16 vCPUs (Intel Xeon)."]}}